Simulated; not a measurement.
{"formula": "Pd7InBi2As2", "space_group": "C2/m", "property": "Bader charges", "method": {"name": "r²SCAN, with Bader's analysis of the density", "program": "our DFT code", "known_error": "In our tests on over 100 crystals, our DFT code's and VASP's mean charges of an element differed by 0.01 e in the median, and by about 0.3 e at most, in perchlorates, where our DFT code's match a calculation with all the electrons."}, "notes": ["Sites are numbered by element in the order of the structure's list, and are given only where an element's atoms differ by 0.05 e or more.", "A Bader charge is not an oxidation state: in a salt it's usually smaller, and in an alloy it also counts how the atoms share the space.", "Our own script averages the atoms' charges, and gives any maximum of the density on a bond between two like atoms of a non-metal or metalloid to those atoms.", "Electrons between the atoms, as in an electride, count as an atom's unless the density has a maximum there.", "The values leave out spin–orbit coupling."], "structure": {"cell": {"a": 5.683, "b": 5.687, "c": 14.396, "beta": 96.59}, "sites": [["Pd", "2a", 0, 0, 0], ["Pd", "4i", 0.1284, 0, 0.4136], ["Pd", "8j", 0.2085, 0.25, 0.8584], ["In", "2b", 0, 0.5, 0], ["Bi", "4i", 0.3713, 0, 0.5964], ["As", "4i", 0.0706, 0, 0.2409]], "relaxed_in": "r²SCAN", "starting_structure": "a calculated one from the Alexandria database"}, "values": {"mean_charges_e": {"Pd": -0.28, "In": 0.82, "Bi": 0.48, "As": 0.08}, "charges_of_unlike_sites_e": {"Pd1": -0.34, "Pd2": -0.4, "Pd3": -0.2}, "mean_basin_volumes_Å3": {"Pd": 18.1, "In": 15.0, "Bi": 25.5, "As": 19.2}}, "ground_state": {"method": "r²SCAN", "program": "our DFT code", "energy_above_hull_meV_per_atom": 76, "magnetic_order": "none"}, "run_times": {"this_property": ["Our DFT code, r²SCAN single point with Bader charges (12 atoms, 405 k-points): 18 s on 16 vCPUs (AMD EPYC)."]}}